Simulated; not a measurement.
{"formula": "NaGe3P3", "space_group": "Pmc2_1", "property": "large polarons", "method": {"name": "r²SCAN, by Fröhlich's model and Feynman's solution of it, from the band masses, the Born charges and the vibrations at Γ", "program": "dft", "known_error": "In our tests on six simple semiconductors and halides, the electrons' coupling lay within 20% of the value that follows from measurements in five (listed by Devreese, arXiv:cond-mat/0004497) and was half of it in CuCl (whose measured phonon we took from memory), and holes, edges of d or f bands and compounds of Pb, Bi or Po weren't tested."}, "notes": ["Masses are in electron masses, at the polar phonons' energy from each band edge, and α is the Fröhlich coupling. The model leaves out short-range forces, which can trap a carrier whatever its α.", "Here k is in the reciprocal vectors of the cell that is given.", "The remaining notes are on the crystal's structure and ground state.", "The gap in r²SCAN is typically 20 to 30% too narrow, by our tests."], "caution": "Some of these results are doubtful; see the notes after them.", "values": {"electron_frohlich_coupling": 0.396, "electron_polaron_binding_meV": 11, "electron_polaron_mass_m_e": 0.42, "hole_frohlich_coupling": null, "hole_polaron_binding_meV": null, "hole_polaron_mass_m_e": null, "mean_longitudinal_polar_phonon_meV": 27}, "structure": {"cell": {"a": 3.63, "b": 8.412, "c": 10.444}, "sites": [["Na", "2a", 0, 0.1345, 0], ["Ge", "2a", 0, 0.2053, 0.2854], ["Ge", "2a", 0, 0.502, 0.8508], ["Ge", "2b", 0.5, 0.317, 0.5853], ["P", "2a", 0, 0.2725, 0.7209], ["P", "2b", 0.5, 0.129, 0.4226], ["P", "2b", 0.5, 0.434, 0.9875]], "relaxed_in": "r²SCAN", "starting_structure": "a measured one from the Crystallography Open Database"}, "ground_state": {"method": "r²SCAN", "program": "dft", "energy_above_hull_meV_per_atom": 0, "magnetic_order": "none"}, "notes_on_the_results": {"notes": ["ε∞ is 8.40 and ε₀ is 10.8, and 1/ε∞ − 1/ε₀, as a mean over directions, is 0.0271. The longitudinal polar modes that screen most lie between 15 and 48 meV. One mean stands for them only roughly.", "Electrons, at the zone-boundary point k = (0.5, 0, 0): the conductivity mass is 0.39, and α uses ⟨√m⟩² = 0.39. Summed over the polar modes, α is 0.40, and with a mean phonon of 27 meV the length √(ħ/2mω) is 19.1 Å. The polaron is bound by 10.6 meV, and its mass is 0.42.", "Holes, at the zone-boundary point k = (0, 0.5, 0): the conductivity mass is 0.69, and α uses ⟨√m⟩² = 0.81. Summed over the polar modes, α is 0.55, and with a mean phonon of 27 meV the length √(ħ/2mω) is 13.2 Å. The polaron is bound by 14.8 meV, and its mass is 0.78. With the band's anisotropy, the coupling is taken to add to the polaron's mass as α = 0.70 would in a round band. By direction and band, the masses run from about 0.34 to 2.5 or more, so one mass stands for them only roughly. None of these numbers for the holes counts as a value, since in r²SCAN another valley at a point near k = (0, 0, 0.44), or a flat stretch of the band, lies within 0.05 eV of their edge, and the model leaves that out.", "With so narrow a calculated gap, ε∞ and a light band's mass can be far off, and the polarons' values with them."]}, "run_times": {"this_property": ["r²SCAN DFPT Γ-point phonons, permittivity and Born charges with their ground state (14 atoms, 60 k-points, 420-point k-mesh for the density and further k-points of its own for the field's response): 2.7 min on 16 vCPUs (AMD EPYC).", "r²SCAN single point with band energies, 2 runs (14 atoms, 32 k-points, bands at 56 k-points): 11 to 12 s each on 16 vCPUs (AMD EPYC).", "r²SCAN single point with band energies, 2 runs (14 atoms, 32 k-points): 14 s (bands at 7 k-points) and 19 s (bands at 14 k-points) on 4 vCPUs (Intel Xeon).", "Together these used 51 vCPU-minutes."]}}